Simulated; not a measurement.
{"formula": "Fr2YbCl4", "space_group": "I4/mmm", "property": "a calculation that gave no result", "of": {"calculation": "an absorption spectrum with spin–orbit coupling", "settings": {"gap": "HSE06", "wavelength": 589, "thickness": 500}}, "method": {"name": "an absorption spectrum with spin–orbit coupling, for the crystal as relaxed in r²SCAN+rVV10", "program": "dft"}, "notes": ["The remaining notes are on the crystal's structure and ground state.", "Nearly all the compounds of Fr from which the hull is built are copies of like elements' compounds, so a missing competing phase is likelier than usual.", "r²SCAN binds trivalent Yb too weakly, by about 0.6 eV for each Yb atom beyond its usual error, and divalent YbCl₂ by 0.4, in our tests against measurement. It also puts Yb's filled 4f levels too high, which narrows the gap of a compound of divalent Yb or closes it.", "The ground state's two gaps alone don't show whether spin–orbit coupling has inverted the bands.", "With spin–orbit coupling a gap in r²SCAN+rVV10 is usually too narrow, unless the bands are inverted, so it needn't be nearer the real one than the gap without."], "caution": "The crystal's structure or ground state is in some doubt; see the notes after the results.", "structure": {"cell": {"a": 5.35, "c": 17.465}, "sites": [["Fr", "4e", 0, 0, 0.3559], ["Yb", "2a", 0, 0, 0], ["Cl", "4c", 0, 0.5, 0], ["Cl", "4e", 0, 0, 0.1557]], "relaxed_in": "r²SCAN+rVV10", "starting_structure": "a guess, made by putting other elements into another crystal's structure, with its cell estimated from like compounds, by learned potentials and a fit to DFT's volumes"}, "ground_state": {"method": "r²SCAN+rVV10", "program": "dft", "energy_above_hull_meV_per_atom": 7, "magnetic_order": "none"}, "notes_on_the_results": {"notes": ["It stopped with an error.", "The remaining notes are on the crystal's structure and ground state.", "In r²SCAN+rVV10, a gap as narrow as this crystal's is often half the real one, or less."]}, "run_times": {"this_calculation": ["r²SCAN single point, 2 runs (7 atoms): 22 s (36 k-points) and 30 s (147 k-points) on 4 vCPUs (Intel Xeon).", "r²SCAN single point with band energies, 2 runs (7 atoms, 100 k-points): 12 s (bands at 3 k-points) and 47 s (bands at 60 k-points) on 4 vCPUs (Intel Xeon).", "r²SCAN+SOC single point with band energies (7 atoms, 75 k-points, with a search for the band edges over many further k-points): 2.1 min on 16 vCPUs (Intel Xeon).", "r²SCAN single point with independent-particle optics (7 atoms, 147 k-points, 9,408-point k-mesh for the optics, 48 empty bands): 5.1 min on 16 vCPUs (Intel Xeon).", "r²SCAN+SOC single point with independent-particle optics, stopped by an error, 3 runs (7 atoms, 147 k-points, 9,408-point k-mesh for the optics, 96 empty bands): 12 to 16 min each on 32 vCPUs (Intel Xeon), summing to 40 min.", "Together these used 23 vCPU-hours."]}}